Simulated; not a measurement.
{"material": "Er₃Si₅ on AlAs(110)", "family": "semiconductors under one contact", "design": {"semiconductor": "AlAs", "face": "(110)", "contact": "Er3Si5"}, "name": "Er₃Si₅ on AlAs(110)", "semiconductor": "AlAs", "semiconductor_face": "(110)", "contact": "Er3Si5", "contact_structure": "AlB₂ type with ordered vacancies", "contact_space_group": "P-62m", "spin": "none, so any magnetic order is left out", "terminating_element": null, "segregated_element": null, "method": "Periodic cells of alternating semiconductor and contact, each with two interfaces and its own orientation of the contact, which takes the strain. The learned potential PET-MAD chose each cell's endings and arrangement. Our DFT code then relaxed all but the semiconductor's middle in r²SCAN (PAW, 480 eV). A barrier joins r²SCAN's Fermi level to the bulk's HSE06 band edges through the electrostatic potential in that middle, with spin–orbit coupling in the valence edge. It and the interface energy are means of the cell's two interfaces. The interface energy is against the bulk semiconductor and the strained contact, whose strain energy is the learned potential's, at the chemical potentials given, and against the pure element for any added atoms. A relaxation has settled once its forces are under 0.12 eV/Å and the next step promises under 0.03 eV, or once they are under 0.35 eV/Å and two steps have gained under 0.03 eV.", "check_against_measurements": {"summary": "The calculated electron barriers were compared with 84 published values, for cleanly laid metals and a few silicides on 16 semiconductors, and their difference between two semiconductors under one contact was 0.42 eV off (root mean square), or 0.38 eV without two partly finished cases. Diamond, SiC, GaN and ZnO were then set aside, as their barriers had been 0.6 to 1.2 eV off in separate checks of changing the contact, and on the other eleven it was 0.30 eV off, against 0.58 eV for predicting none, with barriers that were 0.16 eV too low on average, and nearly 0.4 eV on ZnS, ZnTe and CdTe. The difference between two contacts on one III–V crystal was worse than predicting none, and so was that between two nitrides or other such compounds on Si or Ge. On Ge, counting a later comparison, six of the seven contacts that were calculated under 0.35 eV measure 0.49 to 0.60. The ordered alloys, InAs, GaSb, AlSb, AlP, BP, BAs, BeTe, CdSe, the polar faces of CdS, compound contacts on any of these but Si and Ge, hole barriers, interface energies and the effect of changing the face are unchecked.", "properties": {"electron barrier": {"bar": "missed, with an error in a change of 0.42 eV, against a bar of 0.40 and 1.50 for predicting no change, once two partly finished cases are counted", "least_change_taken_as_resolved": "0.45 eV"}}, "failed": {"a barrier's change between two contacts on one III–V crystal": "an error in a change of 0.22 eV, against a bar of 0.40 and 0.17 for predicting no change", "a barrier's change between two nitrides or other such compounds on Si or Ge": "an error in a change of 0.36 eV, against a bar of 0.40 and 0.26 for predicting no change"}}, "known_limit": "Where our DFT code holds a lanthanide's 4f shell in the core, it uses pslibrary's PAW files with an added f projector. That projector was set by agreement with VASP, so a repeat in VASP isn't wholly independent.", "notes": ["with one cell, the barrier is that of the arrangement found, and another search could give a different one", "arsenic's chemical potential is against its layers as r²SCAN relaxed them, which lie much further apart than in grey arsenic", "the 4f electrons of Er are held in the core, as for a trivalent atom", "every interface is clean and at 0 K; the search lets the outer 3 to 4 Å of each crystal mix, which for a reactive metal can take up most or all of the contact, as that may be only 11 Å thick", "the search is short and can miss the lowest arrangement, and the barriers have no image lowering or band bending", "the k-mesh is shifted to leave out the zone's centre, so states at a band's very edge aren't sampled; a negative barrier means that the Fermi level lies in the band, and its size is rough", "VASP supplied the band edges' small steps from the k-mesh to the true extrema, and the spin–orbit shift", "the learned potential was given Y in place of Er"], "caution": "Some of these results are doubtful; see the notes after them.", "electron_barrier_eV": 0.64, "hole_barrier_eV": 1.35, "hse06_band_gap_eV": 1.99, "interface_energy_J_per_m2": 0.36, "values_are": "means over the cells", "cells_without_a_result": 0, "barrier_standard_error_eV": 0.2, "barrier_standard_error_is": "from the difference between a cell's two interfaces", "chemical_potentials_against_the_elements_eV": {"Al": -0.63, "As": -0.63, "Er": -0.93, "Si": -0.56}, "cells": [{"contact_face": "(11-20)", "contact_strains_percent": [0.4, -2.5], "area_angstrom2": 91.1, "formula": "Al46As50Er24Si32", "electron_barrier_eV": 0.64, "hole_barrier_eV": 1.35, "interface_energy_J_per_m2": 0.36, "rough_electron_barriers_at_the_semiconductors_upper_and_lower_faces_from_the_field_in_its_middle_eV": [0.45, 0.84], "depth_of_the_deepest_atom_whose_bonding_differs_from_the_bulks_angstrom": 3.9, "k_mesh": [4, 2, 1], "largest_force_eV_per_angstrom": 0.061, "relaxation_settled": true, "thickest_mixed_layer_angstrom": 0.0, "contact_atoms": 56, "contact_atoms_over_3.6_angstrom_from_the_semiconductors": 34, "structure_from_the_learned_potential": {"lattice_angstrom": [[8.028, 0.0, 0.0], [0.0, 11.353, 0.0], [-0.021, -1.986, 36.255]], "species": ["Si", "Si", "Si", "Si", "Si", "Si", "Si", "Si", "Si", "Er", "Er", "Er", "Er", "Er", "Er", "Si", "As", "As", "As", "As", "As", "Al", "Al", "As", "As", "Al", "Al", "Al", "Al", "Al", "Al", "As", "As", "As", "As", "Al", "As", "Al", "As", "Al", "As", "Al", "As", "Al", "As", "Al", "As", "Al", "As", "Al", "As", "Al", "As", "Al", "As", "Al", "As", "Al", "As", "Al", "As", "Al", "As", "Al", "As", "Al", "As", "Al", "As", "Al", "As", "Al", "As", "Al", "As", "Al", "As", "Al", "As", "Al", "As", "Al", "As", "Al", "As", "Al", "As", "Al", "As", "Al", "As", "As", "Al", "As", "As", "As", "Al", "Al", "Al", "Al", "Al", "As", "As", "Al", "Al", "Al", "As", "As", "Al", "As", "As", "As", "Er", "Er", "Er", "Er", "Er", "Er", "Si", "Si", "Si", "Si", "Si", "Si", "Si", "Si", "Si", "Si", "Er", "Er", "Er", "Er", "Er", "Er", "Si", "Si", "Si", "Si", "Si", "Si", "Si", "Si", "Si", "Si", "Er", "Er", "Er", "Er", "Er", "Er", "Si", "Si"], "cartesian_positions_angstrom": [[8.031, 5.316, -15.435], [8.03, 1.54, -15.214], [4.018, 1.846, -15.023], [4.019, 4.707, -14.75], [4.027, 11.0, -14.166], [4.014, 7.083, -14.072], [0.016, 10.944, -14.04], [8.031, 7.164, -14.04], [0.013, 3.496, -14.026], [2.05, 8.956, -13.026], [5.983, 8.956, -13.029], [6.082, 5.419, -12.858], [1.954, 5.418, -12.856], [2.012, 1.547, -12.731], [6.025, 1.545, -12.73], [4.018, 3.657, -12.3], [4.012, 10.586, -11.851], [8.024, 10.458, -11.758], [8.031, 3.58, -11.675], [2.046, 7.097, -10.39], [5.991, 7.098, -10.392], [4.02, 5.489, -10.264], [0.005, 5.712, -10.048], [5.994, 1.563, -9.85], [2.041, 1.562, -9.85], [0.004, 0.279, -9.617], [4.018, 0.231, -9.605], [2.012, 8.38, -8.149], [6.021, 8.38, -8.15], [6.004, 2.96, -7.935], [2.029, 2.96, -7.936], [4.016, 4.359, -8.057], [8.03, 4.329, -8.025], [0.003, 9.808, -8.015], [4.017, 9.79, -7.998], [0.0, 0.0, -6.021], [6.021, 7.095, -6.021], [0.0, 5.676, -6.021], [6.021, 1.419, -6.021], [4.014, 0.0, -6.021], [2.007, 7.095, -6.021], [4.014, 5.676, -6.021], [2.007, 1.419, -6.021], [2.007, 2.838, -4.014], [0.0, 9.934, -4.014], [2.007, 8.514, -4.014], [0.0, 4.257, -4.014], [6.021, 2.838, -4.014], [4.014, 9.934, -4.014], [6.021, 8.514, -4.014], [4.014, 4.257, -4.014], [4.014, 5.676, -2.007], [2.007, 1.419, -2.007], [4.014, 0.0, -2.007], [2.007, 7.095, -2.007], [8.028, 5.676, -2.007], [6.021, 1.419, -2.007], [8.028, 0.0, -2.007], [6.021, 7.095, -2.007], [6.021, 8.514, 0.0], [4.014, 4.257, 0.0], [6.021, 2.838, 0.0], [4.014, 9.934, 0.0], [2.007, 8.514, 0.0], [0.0, 4.257, 0.0], [2.007, 2.838, 0.0], [0.0, 9.934, 0.0], [0.0, 0.0, 2.007], [6.021, 7.095, 2.007], [0.0, 5.676, 2.007], [6.021, 1.419, 2.007], [4.014, 0.0, 2.007], [2.007, 7.095, 2.007], [4.014, 5.676, 2.007], [2.007, 1.419, 2.007], [2.007, 2.838, 4.014], [0.0, 9.934, 4.014], [2.007, 8.514, 4.014], [0.0, 4.257, 4.014], [6.021, 2.838, 4.014], [4.014, 9.934, 4.014], [6.021, 8.514, 4.014], [4.014, 4.257, 4.014], [4.014, 5.676, 6.021], [2.007, 1.419, 6.021], [4.014, 0.0, 6.021], [2.007, 7.095, 6.021], [0.0, 5.676, 6.021], [6.021, 1.419, 6.021], [0.0, 0.0, 6.021], [6.021, 7.095, 6.021], [7.996, 9.776, 7.975], [6.04, 3.013, 7.893], [4.049, 9.885, 8.073], [0.028, 4.382, 8.061], [3.991, 4.338, 8.067], [1.993, 2.914, 7.956], [2.026, 8.387, 8.104], [5.995, 8.35, 8.153], [7.886, 11.434, 9.737], [4.193, 0.328, 9.82], [1.936, 1.456, 9.902], [6.183, 1.729, 9.91], [4.006, 5.679, 10.146], [8.013, 5.654, 10.22], [2.078, 10.098, 10.36], [6.009, 7.128, 10.405], [2.003, 7.17, 10.411], [0.016, 3.304, 11.466], [3.976, 3.558, 11.75], [0.032, 10.674, 12.067], [3.977, 10.695, 12.067], [5.982, 1.425, 12.828], [2.012, 1.441, 12.858], [6.013, 8.9, 12.92], [1.951, 5.278, 12.99], [6.023, 5.273, 12.992], [1.994, 8.9, 13.092], [7.989, 3.306, 13.957], [4.01, 7.11, 14.015], [7.995, 7.079, 14.076], [4.005, 3.277, 14.121], [8.006, 1.179, 15.064], [4.002, 1.086, 15.042], [4.012, 9.158, 15.239], [7.992, 9.176, 15.187], [8.002, 5.182, 15.495], [3.996, 5.221, 15.334], [6.009, 7.125, 16.348], [1.981, 7.124, 16.345], [6.004, 10.854, 16.491], [1.989, 10.847, 16.487], [5.964, 3.282, 16.346], [2.023, 3.278, 16.335], [8.007, 1.521, 17.459], [3.994, 1.406, 17.445], [8.009, 6.679, 18.482], [3.996, 5.447, 17.673], [8.008, 8.878, 17.558], [3.999, 8.751, 17.666], [8.01, 3.721, 18.415], [3.995, 3.325, 18.734], [8.013, 10.894, 18.689], [3.998, 10.837, 18.8], [6.021, 1.45, 19.798], [1.974, 1.45, 19.796], [5.944, 5.136, 19.886], [2.045, 5.14, 19.882], [6.019, 8.981, 19.866], [1.976, 8.98, 19.865], [8.006, 7.066, 20.864], [3.994, 7.043, 20.798]]}, "structure_relaxed_in_r2scan": {"lattice_angstrom": [[8.028, 0.0, 0.0], [0.0, 11.353, 0.0], [-0.019, -1.972, 35.98]], "species": ["Si", "Si", "Si", "Si", "Si", "Si", "Si", "Si", "Si", "Er", "Er", "Er", "Er", "Er", "Er", "Si", "As", "As", "As", "As", "As", "Al", "Al", "As", "As", "Al", "Al", "Al", "Al", "Al", "Al", "As", "As", "As", "As", "Al", "As", "Al", "As", "Al", "As", "Al", "As", "Al", "As", "Al", "As", "Al", "As", "Al", "As", "Al", "As", "Al", "As", "Al", "As", "Al", "As", "Al", "As", "Al", "As", "Al", "As", "Al", "As", "Al", "As", "Al", "As", "Al", "As", "Al", "As", "Al", "As", "Al", "As", "Al", "As", "Al", "As", "Al", "As", "Al", "As", "Al", "As", "Al", "As", "As", "Al", "As", "As", "As", "Al", "Al", "Al", "Al", "Al", "As", "As", "Al", "Al", "Al", "As", "As", "Al", "As", "As", "As", "Er", "Er", "Er", "Er", "Er", "Er", "Si", "Si", "Si", "Si", "Si", "Si", "Si", "Si", "Si", "Si", "Er", "Er", "Er", "Er", "Er", "Er", "Si", "Si", "Si", "Si", "Si", "Si", "Si", "Si", "Si", "Si", "Er", "Er", "Er", "Er", "Er", "Er", "Si", "Si"], "cartesian_positions_angstrom": [[8.031, 5.339, -15.371], [8.031, 1.533, -15.11], [4.018, 1.807, -14.957], [4.014, 4.826, -14.762], [4.017, 10.967, -14.134], [4.017, 7.123, -13.993], [0.005, 10.967, -13.947], [8.032, 7.158, -13.935], [0.005, 3.517, -13.974], [2.059, 8.974, -13.03], [5.975, 8.976, -13.032], [6.085, 5.398, -12.862], [1.947, 5.399, -12.862], [1.997, 1.581, -12.737], [6.035, 1.579, -12.739], [4.017, 3.665, -12.267], [4.018, 10.578, -11.838], [8.032, 10.361, -11.708], [8.028, 3.603, -11.619], [2.046, 7.115, -10.391], [5.985, 7.116, -10.392], [4.016, 5.506, -10.278], [0.001, 5.737, -10.063], [6.003, 1.546, -9.859], [2.028, 1.547, -9.858], [0.002, 0.266, -9.622], [4.015, 0.239, -9.613], [2.011, 8.382, -8.156], [6.018, 8.382, -8.156], [6.006, 2.957, -7.954], [2.023, 2.958, -7.954], [4.015, 4.362, -8.063], [8.029, 4.341, -8.03], [0.001, 9.81, -8.0], [4.014, 9.797, -7.994], [0.0, 0.0, -6.021], [6.021, 7.095, -6.021], [0.0, 5.676, -6.021], [6.021, 1.419, -6.021], [4.014, 0.0, -6.021], [2.007, 7.095, -6.021], [4.014, 5.676, -6.021], [2.007, 1.419, -6.021], [2.007, 2.838, -4.014], [0.0, 9.934, -4.014], [2.007, 8.514, -4.014], [0.0, 4.257, -4.014], [6.021, 2.838, -4.014], [4.014, 9.934, -4.014], [6.021, 8.514, -4.014], [4.014, 4.257, -4.014], [4.014, 5.676, -2.007], [2.007, 1.419, -2.007], [4.014, 0.0, -2.007], [2.007, 7.095, -2.007], [8.028, 5.676, -2.007], [6.021, 1.419, -2.007], [8.028, 0.0, -2.007], [6.021, 7.095, -2.007], [6.021, 8.514, 0.0], [4.014, 4.257, 0.0], [6.021, 2.838, 0.0], [4.014, 9.934, 0.0], [2.007, 8.514, 0.0], [0.0, 4.257, 0.0], [2.007, 2.838, 0.0], [0.0, 9.934, 0.0], [0.0, 0.0, 2.007], [6.021, 7.095, 2.007], [0.0, 5.676, 2.007], [6.021, 1.419, 2.007], [4.014, 0.0, 2.007], [2.007, 7.095, 2.007], [4.014, 5.676, 2.007], [2.007, 1.419, 2.007], [2.007, 2.838, 4.014], [0.0, 9.934, 4.014], [2.007, 8.514, 4.014], [0.0, 4.257, 4.014], [6.021, 2.838, 4.014], [4.014, 9.934, 4.014], [6.021, 8.514, 4.014], [4.014, 4.257, 4.014], [4.014, 5.676, 6.021], [2.007, 1.419, 6.021], [4.014, 0.0, 6.021], [2.007, 7.095, 6.021], [0.0, 5.676, 6.021], [6.021, 1.419, 6.021], [0.0, 0.0, 6.021], [6.021, 7.095, 6.021], [8.01, 9.801, 8.009], [6.043, 2.99, 7.916], [4.04, 9.859, 8.053], [0.033, 4.362, 8.05], [3.994, 4.322, 8.05], [1.996, 2.882, 7.983], [2.022, 8.376, 8.154], [6.007, 8.357, 8.164], [7.857, 11.467, 9.798], [4.239, 0.266, 9.832], [1.975, 1.41, 9.925], [6.13, 1.73, 9.944], [4.011, 5.645, 10.145], [8.01, 5.631, 10.213], [2.082, 10.17, 10.412], [6.006, 7.116, 10.393], [2.01, 7.1, 10.412], [-0.006, 3.352, 11.528], [3.987, 3.566, 11.744], [-0.001, 10.739, 12.154], [4.01, 10.742, 12.14], [6.003, 1.492, 12.891], [2.005, 1.508, 12.874], [6.021, 8.906, 12.885], [1.977, 5.295, 13.002], [6.019, 5.286, 13.024], [1.997, 8.893, 13.014], [8.01, 3.409, 13.985], [4.021, 7.137, 13.985], [8.009, 7.072, 14.05], [4.015, 3.31, 14.099], [8.014, 1.277, 15.052], [3.995, 1.114, 14.99], [4.001, 9.195, 15.206], [8.006, 9.196, 15.127], [8.006, 5.212, 15.579], [4.0, 5.258, 15.302], [6.018, 7.165, 16.297], [1.984, 7.162, 16.29], [6.014, 10.892, 16.426], [1.984, 10.878, 16.43], [5.937, 3.316, 16.29], [2.065, 3.319, 16.287], [8.015, 1.592, 17.412], [4.0, 1.433, 17.377], [8.009, 6.732, 18.383], [4.0, 5.502, 17.628], [8.014, 8.918, 17.458], [4.006, 8.718, 17.61], [8.013, 3.867, 18.192], [4.001, 3.358, 18.678], [8.009, 10.93, 18.566], [3.996, 10.84, 18.643], [6.044, 1.454, 19.689], [1.951, 1.453, 19.681], [5.968, 5.151, 19.738], [2.029, 5.152, 19.733], [6.058, 9.018, 19.729], [1.94, 9.021, 19.731], [8.013, 7.087, 20.729], [3.997, 7.068, 20.522]]}}], "notes_on_the_results": {"notes": ["in cell 1 the two interfaces together are rich in the semiconductor's anions, as the search could choose among a face's endings and add atoms; a real contact with fewer to draw on could have another barrier", "the chemical potentials given are in the middle of the range that the two crystals allow; the search could add or remove atoms at those, as if from a reservoir, and the interface energy includes what that gained; had the two crystals been their only source, with pure elements left over, the same cells would give about 1.0 J/m², or less if those elements reacted in turn"]}, "run_times": ["structure search with the learned potential PET-MAD (152 atoms): 576 s on 16 vCPUs (AMD EPYC).", "r²SCAN relaxation in our DFT code (152 atoms): 168 s on 16 vCPUs (AMD EPYC).", "r²SCAN single point in our DFT code (152 atoms): 472 s on 16 vCPUs (AMD EPYC)."]}